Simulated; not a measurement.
{"molecule": "SiMe3(CH2Ph)", "what": "How (benzyl)trimethylsilane ionises, takes up an electron and breaks into ions, in the gas", "formula": "C10H16Si", "ligands": {"Me": "methyl", "CH2Ph": "benzyl"}, "about": "Each species is calculated as one molecule in vacuum, in its lowest form found. Molecules are chosen to fill series, and some have never been made.", "series": ["The ions of MMe3(CH2Ph), in the gas", "The ions of Si(CH2Ph)X3, in the gas", "The ions of SiMe3X, in the gas", "Ions by the loss of Me from MMe3(CH2Ph), in the gas", "Ions by the loss of X from Si(CH2Ph)X3, in the gas", "Ions by the loss of Me from SiMe3X, in the gas", "Ions by the loss of CH2Ph from MMe3(CH2Ph), in the gas", "Ions by the loss of CH2Ph from Si(CH2Ph)X3, in the gas", "Ions by the loss of X from SiMe3X, in the gas"], "method": {"program": "PySCF 2.15.1, with density fitting. Our own code converges most of its orbitals, by direct minimisation, moves the atoms, and does some of its sums in a faster order.", "structures": "Relaxed in ωB97X-D3(BJ) and def2-TZVP (def2-SVP on C and H past 12 atoms), with core potentials beyond Kr, and with diffuse s and p functions for an anion. Differences of its forces gave the harmonic vibrations. Hirshfeld's charges and spins rest on spherical, spin-restricted Hartree–Fock atoms in their ground configurations, with fractional fillings.", "search": "A neutral's shapes, conformers and spins were searched with the learned potential OrbMol-v2, and then with DFT. Each ion was relaxed in its likely spins, first in def2-SVP, from the neutral's structure, from forms that the potential proposed and, with up to 8 atoms, from stretched and bent ones. It's the lowest form that any start reached, even if its bonds changed. Other isomers weren't searched for, and may lie lower.", "energies": "Differences of single points on those structures, with all electrons and scalar relativity (X2C), in x2c-TZVPPall with diffuse s, p and d functions (on H, x2c-TZVPall with a diffuse s). Each electronic state is the lowest found in ωB97X-D3(BJ), and the other methods start from it. Open shells are unrestricted, and so is a singlet where that was found to lower it. The main method is ωB97M-V, whose VV10 term is added after convergence, and B2GP-PLYP is a double hybrid. Each species has the spin that is lowest in ωB97M-V, unless all three other functionals put another lower. PBE0, and r²SCAN more so, tend to spread a hole or an extra electron too widely, which makes such ions too stable. An anion counts only if it holds its electron, in ωB97M-V and at its own structure, since the energy of one that doesn't depends on the basis.", "shared_terms": "Every method's value includes the same spin–orbit shift, from two-component X2C with Boettger's screening, in a split-valence basis, with 30% exact and 70% non-collinear Slater exchange, whose spin part is scaled where a transition metal's spin would otherwise change. In tests that scaling itself lowered a state by up to 0.14 eV (2% of an ionisation energy), and which states had it isn't recorded. The shift can also miss much of a degenerate level's lowering, which matters most in small radicals of heavy metals. Adiabatic values and thresholds are for 0 K, with the same unscaled zero-point energies. Vertical ones have none. An affinity is positive where the anion lies below the neutral.", "neutrals_whose_search_was_refined_in_PBE0-D3(BJ)_in_dft": ["SiMe3(CH2Ph)", "CH3", "SiMe3", "CH2Ph"]}, "checks_against_measurements": ["On 58 measured vertical ionisation energies of main-group molecules (all closed-shell, and mostly halides, hydrides and organics), ωB97M-V is off by a mean of 0.14 eV (1.3%), which passes the limit of 3% that was set beforehand, as do its trends. It had no case like this one, so this counts as unchecked.", "On 34 measured adiabatic ionisation energies of main-group molecules (mostly small hydrides, halides and alkyls, and none of Ga, In, Sn or Zn), ωB97M-V is off by a mean of 0.16 eV (1.6%), which passes the limit of 3% that was set beforehand, as do its trends. It had no case like this one, so this counts as unchecked.", "On 16 measured thresholds of dissociative ionisation (of halomethanes, three hydrides and three carbonyls), ωB97M-V is off by a mean of 0.25 eV (2.1%), which passes the limit of 3% that was set beforehand, as do its trends. It had no case like this one, so this counts as unchecked.", "Vertical affinities and the other thresholds have no check of their own."], "check_of_the_search": "120 of these molecules, of up to 25 atoms, were drawn at random and calculated again from other starts, with twice the search. Of 63 main-group ones, 59 kept their ionisation energies and adiabatic affinity within 0.05 eV (about 0.5% of an ionisation energy), and in 1 a value changed by over 0.2 eV or only one search found the ion. Of 57 with a transition metal, 54 kept their ionisation energies and adiabatic affinity within 0.05 eV (about 0.5% of an ionisation energy), and in none a value changed by over 0.2 eV or only one search found the ion.", "check_in_a_second_code": "Psi4 1.11 repeated ωB97M-V's single points for 56 small molecules drawn at random, from its own first guess and with no search for the electronic state. Of 99 adiabatic ionisation energies and affinities, 88 agree within 0.02 eV (about 0.2% of an ionisation energy, or 1% of an affinity), and 9 differ by over 0.1 eV. In 8 of those Psi4's total energies are the higher, as they would be if it stopped in a higher state. The median difference is 0.3 meV. ", "doubts": ["Some of these results are doubtful; see the notes after them."], "ionisation": {"vertical_ionisation_energy": {"eV": {"ωB97M-V": 8.34, "PBE0-D3(BJ)": 8.19, "r²SCAN-D4": 8.09, "B2GP-PLYP-D3(BJ)": 8.39}, "agreement": "They agree on its sign, and span 0.30 eV (4% of ωB97M-V's).", "of_which_eV": {"spin–orbit": 0.0}}, "adiabatic_ionisation_energy": {"eV": {"ωB97M-V": 7.92, "PBE0-D3(BJ)": 7.78, "r²SCAN-D4": 7.69, "B2GP-PLYP-D3(BJ)": 7.99}, "agreement": "They agree on its sign, and span 0.30 eV (4% of ωB97M-V's).", "of_which_eV": {"zero-point": -0.02, "spin–orbit": 0.0}}, "the_ion's_relaxation_from_the_neutral's_structure_in_ωB97M-V_eV": -0.4, "the_orbital_that_is_emptied_in_ωB97M-V": {"percent_on": {"C 2p": 91}, "rms_radius_Å": 2.2, "without_that_electron_it_is_a": "doublet"}}, "attachment": {"notes": ["At the neutral's structure, SiMe3(CH2Ph)⁻ isn't bound in these calculations, so no vertical affinity is given.", "No form of SiMe3(CH2Ph)⁻ was found that holds its electron and lies less than 1 eV above SiMe3(CH2Ph), in ωB97X-D3(BJ) and without zero-point energy."]}, "breaking": {"a_threshold_is": "The least energy that an electron has to bring, for two parts at rest in their lowest forms. An ion can appear later than that, since no barrier or rate of breaking is calculated, and attachment happens only at the molecule's resonances, which aren't calculated either. A negative threshold means that the step gives out energy. To break a bond into neutrals or an ion pair, an electron usually has to excite the molecule first, which can take several eV more than the energy given. Only the breaks that are listed were calculated, and another, such as one within a ligand or the loss of H2 or HX, may need less.", "breaks": [{"parts": [{"species": "SiMe2(CH2Ph)", "name": "(benzyl)dimethylsilicon", "spins": {"SiMe2(CH2Ph)": "doublet", "SiMe2(CH2Ph)⁺": "singlet", "SiMe2(CH2Ph)⁻": "singlet"}, "in_ωB97M-V_eV": {"adiabatic ionisation energy, to SiMe2(CH2Ph)⁺ (rearranged)": 5.65, "adiabatic electron affinity": 1.2}, "notes": ["SiMe2(CH2Ph)⁺ has 1 new Si–C contact at a bonding distance (2.14 Å)."]}, {"species": "CH3", "name": "methyl radical", "spins": {"CH3": "doublet", "CH3⁺": "singlet", "CH3⁻": "singlet"}, "in_ωB97M-V_eV": {"adiabatic ionisation energy": 9.74, "adiabatic electron affinity": 0.05}}], "thresholds": [{"bond dissociation energy at 0 K": "SiMe3(CH2Ph) → SiMe2(CH2Ph) + CH3", "eV": {"ωB97M-V": 4.02, "PBE0-D3(BJ)": 3.77, "r²SCAN-D4": 3.6, "B2GP-PLYP-D3(BJ)": 3.84}, "agreement": "They agree on its sign, and span 0.42 eV (10% of ωB97M-V's).", "of_which_eV": {"zero-point": -0.21, "spin–orbit": 0.0}}, {"dissociative ionisation": "e⁻ + SiMe3(CH2Ph) → SiMe2(CH2Ph)⁺ (rearranged) + CH3 + 2 e⁻", "eV": {"ωB97M-V": 9.67, "PBE0-D3(BJ)": 9.59, "r²SCAN-D4": 9.47, "B2GP-PLYP-D3(BJ)": 9.62}, "agreement": "They agree on its sign, and span 0.20 eV (2% of ωB97M-V's).", "of_which_eV": {"zero-point": -0.19, "spin–orbit": 0.0}, "dissociation_energy_of_SiMe3(CH2Ph)⁺_into_these_in_ωB97M-V_eV": 1.75}, {"dissociative ionisation": "e⁻ + SiMe3(CH2Ph) → SiMe2(CH2Ph) + CH3⁺ + 2 e⁻", "eV": {"ωB97M-V": 13.75, "PBE0-D3(BJ)": 13.76, "r²SCAN-D4": 13.75, "B2GP-PLYP-D3(BJ)": 13.61}, "agreement": "They agree on its sign, and span 0.15 eV (1% of ωB97M-V's).", "of_which_eV": {"zero-point": -0.17, "spin–orbit": 0.0}, "dissociation_energy_of_SiMe3(CH2Ph)⁺_into_these_in_ωB97M-V_eV": 5.83}, {"dissociative attachment": "e⁻ + SiMe3(CH2Ph) → SiMe2(CH2Ph)⁻ + CH3", "eV": {"ωB97M-V": 2.82, "PBE0-D3(BJ)": 2.75, "r²SCAN-D4": 2.57, "B2GP-PLYP-D3(BJ)": 2.77}, "agreement": "They agree on its sign, and span 0.25 eV (9% of ωB97M-V's).", "of_which_eV": {"zero-point": -0.28, "spin–orbit": 0.0}}, {"dissociative attachment": "e⁻ + SiMe3(CH2Ph) → SiMe2(CH2Ph) + CH3⁻", "eV": {"ωB97M-V": 3.97, "PBE0-D3(BJ)": 3.85, "r²SCAN-D4": 3.73, "B2GP-PLYP-D3(BJ)": 3.89}, "agreement": "They agree on its sign, and span 0.24 eV (6% of ωB97M-V's).", "of_which_eV": {"zero-point": -0.24, "spin–orbit": 0.0}}, {"ion pair": "e⁻ + SiMe3(CH2Ph) → SiMe2(CH2Ph)⁺ (rearranged) + CH3⁻ + e⁻", "eV": {"ωB97M-V": 9.62, "PBE0-D3(BJ)": 9.66, "r²SCAN-D4": 9.6, "B2GP-PLYP-D3(BJ)": 9.67}, "agreement": "They agree on its sign, and span 0.07 eV (1% of ωB97M-V's).", "of_which_eV": {"zero-point": -0.22, "spin–orbit": 0.0}}]}, {"parts": [{"species": "SiMe3", "name": "trimethylsilyl radical", "spins": {"SiMe3": "doublet", "SiMe3⁺": "singlet", "SiMe3⁻": "singlet"}, "in_ωB97M-V_eV": {"adiabatic ionisation energy": 6.05, "adiabatic electron affinity": 0.92}}, {"species": "CH2Ph", "name": "benzyl radical", "spins": {"CH2Ph": "doublet", "CH2Ph⁺": "singlet", "CH2Ph⁻": "singlet"}, "in_ωB97M-V_eV": {"adiabatic ionisation energy": 7.17, "adiabatic electron affinity": 0.87}}], "thresholds": [{"bond dissociation energy at 0 K": "SiMe3(CH2Ph) → SiMe3 + CH2Ph", "eV": {"ωB97M-V": 3.54, "PBE0-D3(BJ)": 3.28, "r²SCAN-D4": 3.09, "B2GP-PLYP-D3(BJ)": 3.55}, "agreement": "They agree on its sign, and span 0.46 eV (13% of ωB97M-V's).", "of_which_eV": {"zero-point": -0.15, "spin–orbit": 0.0}}, {"dissociative ionisation": "e⁻ + SiMe3(CH2Ph) → SiMe3⁺ + CH2Ph + 2 e⁻", "eV": {"ωB97M-V": 9.59, "PBE0-D3(BJ)": 9.51, "r²SCAN-D4": 9.39, "B2GP-PLYP-D3(BJ)": 9.72}, "agreement": "They agree on its sign, and span 0.33 eV (3% of ωB97M-V's).", "of_which_eV": {"zero-point": -0.17, "spin–orbit": 0.0}, "dissociation_energy_of_SiMe3(CH2Ph)⁺_into_these_in_ωB97M-V_eV": 1.67}, {"dissociative ionisation": "e⁻ + SiMe3(CH2Ph) → SiMe3 + CH2Ph⁺ + 2 e⁻", "eV": {"ωB97M-V": 10.71, "PBE0-D3(BJ)": 10.55, "r²SCAN-D4": 10.44, "B2GP-PLYP-D3(BJ)": 10.55}, "agreement": "They agree on its sign, and span 0.27 eV (3% of ωB97M-V's).", "of_which_eV": {"zero-point": -0.08, "spin–orbit": 0.0}, "dissociation_energy_of_SiMe3(CH2Ph)⁺_into_these_in_ωB97M-V_eV": 2.79}, {"dissociative attachment": "e⁻ + SiMe3(CH2Ph) → SiMe3⁻ + CH2Ph", "eV": {"ωB97M-V": 2.62, "PBE0-D3(BJ)": 2.56, "r²SCAN-D4": 2.41, "B2GP-PLYP-D3(BJ)": 2.78}, "agreement": "They agree on its sign, and span 0.37 eV (14% of ωB97M-V's).", "of_which_eV": {"zero-point": -0.21, "spin–orbit": 0.0}}, {"dissociative attachment": "e⁻ + SiMe3(CH2Ph) → SiMe3 + CH2Ph⁻", "eV": {"ωB97M-V": 2.67, "PBE0-D3(BJ)": 2.46, "r²SCAN-D4": 2.31, "B2GP-PLYP-D3(BJ)": 2.58}, "agreement": "They agree on its sign, and span 0.36 eV (13% of ωB97M-V's).", "of_which_eV": {"zero-point": -0.22, "spin–orbit": 0.0}}, {"ion pair": "e⁻ + SiMe3(CH2Ph) → SiMe3⁺ + CH2Ph⁻ + e⁻", "eV": {"ωB97M-V": 8.72, "PBE0-D3(BJ)": 8.7, "r²SCAN-D4": 8.6, "B2GP-PLYP-D3(BJ)": 8.74}, "agreement": "They agree on its sign, and span 0.14 eV (2% of ωB97M-V's).", "of_which_eV": {"zero-point": -0.24, "spin–orbit": 0.0}}]}], "notes": ["In ωB97M-V the lowest dissociative ionisation here is e⁻ + SiMe3(CH2Ph) → SiMe3⁺ + CH2Ph + 2 e⁻, at 9.59 eV. Another is lower in B2GP-PLYP-D3(BJ).", "In ωB97M-V the lowest dissociative attachment here is e⁻ + SiMe3(CH2Ph) → SiMe3⁻ + CH2Ph, at 2.62 eV. Another is lower in PBE0-D3(BJ), r²SCAN-D4 and B2GP-PLYP-D3(BJ)."]}, "structures": [{"species": "SiMe3(CH2Ph)", "spin": "singlet", "in_ωB97X-D3(BJ)": {"parts": [{"part": "Si", "count": 1, "Hirshfeld_charge_e": 0.39}, {"part": "Me", "count": 3, "distances_Å": {"Si–C": 1.872}, "Hirshfeld_charge_e": -0.1}, {"part": "CH2Ph", "count": 1, "distances_Å": {"Si–C": 1.89}, "Hirshfeld_charge_e": -0.1}], "angles_degrees": {"C–Si–C": [108, 109, 110]}, "zero_point_energy_eV": 6.304, "atoms_Å": "Si 0.000 0.000 0.000; C -1.552 -0.201 1.027; H -1.590 -1.203 1.483; H -2.453 -0.074 0.408; H -1.592 0.541 1.841; C 1.517 -0.219 1.079; H 1.534 0.520 1.896; H 2.442 -0.097 0.494; H 1.537 -1.223 1.534; C 0.010 -1.262 -1.383; H 0.003 -2.286 -0.976; H -0.876 -1.146 -2.027; H 0.906 -1.156 -2.015; C -2.346 2.510 -1.099; C -3.469 2.695 -1.907; C -3.421 2.371 -3.264; C -2.237 1.862 -3.803; C -1.117 1.678 -2.992; C -1.151 1.997 -1.626; C 0.039 1.739 -0.740; H -2.394 2.769 -0.037; H -4.388 3.100 -1.473; H -4.299 2.517 -3.899; H -2.184 1.608 -4.866; H -0.194 1.279 -3.425; H 0.072 2.465 0.089; H 0.978 1.851 -1.307"}}, {"species": "SiMe3(CH2Ph)⁺", "spin": "doublet", "⟨S²⟩_in_ωB97M-V": 0.78, "starts_relaxed": {"by the learned potential": 28, "by DFT": 2}, "in_ωB97X-D3(BJ)": {"parts": [{"part": "Si", "count": 1, "Hirshfeld_charge_e": 0.44, "Hirshfeld_spin": 0.09}, {"part": "Me", "count": 2, "distances_Å": {"Si–C": 1.853}, "Hirshfeld_charge_e": -0.03, "Hirshfeld_spin": 0.01}, {"part": "Me", "count": 1, "distances_Å": {"Si–C": 1.853}, "Hirshfeld_charge_e": -0.01, "Hirshfeld_spin": 0.03}, {"part": "CH2Ph", "count": 1, "distances_Å": {"Si–C": 2.037}, "Hirshfeld_charge_e": 0.62, "Hirshfeld_spin": 0.86}], "angles_degrees": {"C–Si–C": [101, 107, 113, 114]}, "zero_point_energy_eV": 6.285, "atoms_Å": "Si 0.000 0.000 0.000; C -1.564 -0.083 0.991; H -1.594 -1.053 1.515; H -2.463 -0.020 0.360; H -1.611 0.704 1.760; C 1.537 -0.079 1.031; H 1.534 0.673 1.834; H 2.447 0.055 0.426; H 1.593 -1.074 1.503; C 0.017 -1.156 -1.449; H 0.080 -2.190 -1.070; H -0.899 -1.081 -2.054; H 0.890 -0.994 -2.099; C -2.262 2.571 -1.023; C -3.373 2.728 -1.818; C -3.313 2.378 -3.187; C -2.122 1.870 -3.755; C -1.004 1.709 -2.970; C -1.033 2.067 -1.577; C 0.118 1.889 -0.755; H -2.291 2.839 0.036; H -4.301 3.125 -1.400; H -4.200 2.501 -3.814; H -2.095 1.611 -4.816; H -0.074 1.323 -3.396; H 0.143 2.470 0.177; H 1.082 1.830 -1.277"}}], "notes_on_the_results": {"doubts": ["In the reference determinant of B2GP-PLYP-D3(BJ), CH2Ph is a mixture of spins (⟨S²⟩ is 0.95, against 0.75 for a pure doublet), which makes B2GP-PLYP-D3(BJ) less sure."]}, "run_times": ["ωB97X-D3(BJ) relaxations of a neutral species, with its vibrations, and its single points in four functionals and with spin–orbit coupling, and its ions at that structure, its Hartree–Fock orbitals and its dipole in small fields, in PySCF (27 atoms): 741 s on 16 vCPUs (AMD EPYC).", "search over the ions' shapes, conformers and spins, with the learned potential OrbMol-v2, 5 runs (4 to 27 atoms): 24 to 180 s each on 4 vCPUs (AMD EPYC).", "ωB97X-D3(BJ) relaxations of a cation, with its vibrations, and its single points in four functionals and with spin–orbit coupling, in PySCF (27 atoms): 1,095 s on 16 vCPUs (Intel Xeon).", "ωB97X-D3(BJ) relaxations of an anion, in PySCF (27 atoms): 322 s on 16 vCPUs (AMD EPYC).", "search over shapes, conformers and spins, with the learned potential OrbMol-v2 (23 atoms): 66 s on 4 vCPUs (AMD EPYC).", "ωB97X-D3(BJ) relaxations of a neutral species, with its vibrations, and its single points in four functionals and with spin–orbit coupling, and its ions at that structure, its Hartree–Fock orbitals and its dipole in small fields, in PySCF, 2 runs (14 to 23 atoms): 493 to 1,617 s each on 8 vCPUs (AMD EPYC).", "ωB97X-D3(BJ) relaxations of a cation, with its vibrations, and its single points in four functionals and with spin–orbit coupling, in PySCF, 2 runs (14 to 23 atoms): 276 to 857 s each on 8 vCPUs (AMD EPYC).", "ωB97X-D3(BJ) relaxations of an anion, with its vibrations, and its single points in four functionals and with spin–orbit coupling, in PySCF, 2 runs (14 to 23 atoms): 333 to 1,201 s each on 8 vCPUs (AMD EPYC).", "ωB97X-D3(BJ) relaxations of a neutral species, with its vibrations, and its single points in four functionals and with spin–orbit coupling, and its ions at that structure, its Hartree–Fock orbitals and its dipole in small fields, in PySCF, 2 runs (4 to 13 atoms): 35 to 498 s each on 4 vCPUs (AMD EPYC).", "ωB97X-D3(BJ) relaxations of a cation, with its vibrations, and its single points in four functionals and with spin–orbit coupling, in PySCF, 2 runs (4 to 13 atoms): 17 to 216 s each on 4 vCPUs (AMD EPYC).", "ωB97X-D3(BJ) relaxations of an anion, with its vibrations, and its single points in four functionals and with spin–orbit coupling, in PySCF, 2 runs (4 to 13 atoms): 29 to 260 s each on 4 vCPUs (AMD EPYC)."]}